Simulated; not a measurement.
{"formula": "TiCoNiSn", "space_group": "F-43m", "property": "relaxed structure and formation energy", "method": {"name": "r²SCAN", "program": "dft", "known_error": "On magnetic metals in our tests, it missed measured formation enthalpies by 0.08 eV per atom and volumes by 2% on average. Its competing phases and elements may have used any of our builds. Put on one zero, their energies agreed within 0.13 meV per atom in nine of ten, but about one magnetic run in fifty ended in another state."}, "notes": ["A learned potential took the relaxation's first steps, and DFT finished it. No distortion of lower symmetry was looked for, except any that an order of spins or orbitals brings, so the crystal may be unstable against one.", "The values with spin–orbit coupling rest on a further run, with no atom moved and the spins started along c. All the others leave it out.", "The hull is built from a list of measured and predicted phases of these elements, in the same method. Most of those were relaxed by a learned potential and then loosely by DFT, which in a few left the potential's cell as it was.", "In our tests the cohesive energies of 22 transition metals missed by 0.4 eV per atom on average, and a compound carries its elements' errors in proportion.", "The states at the Fermi level are averaged over about 0.1 eV.", "Our list of phases has no other structure of this formula, so none was compared.", "The relaxed crystal is itself among the listed phases, one from the Materials Project.", "r²SCAN puts the magnetic metals Cr, Fe and Co too low in energy beside many of their compounds, so one that has been made can seem unstable, most of all where that element is among its competing phases. In our tests, the formation energies of CoSb, Co₂P, Zr₂Co, HfCo₂, FeGe, FeSi and Cr₃Si lay about 0.1 to 0.2 eV per atom above measured ones, but those of Pt's alloys with Cr or Fe (CrPt₃, FePt, FePt₃ and Fe₃Pt) lay about as far below. r²SCAN puts grey tin, the reference for Sn, about 0.1 eV per atom too far below white tin, the metal (against the real difference in Mehl et al., arXiv:2010.07168). So a metal's formation energy can be about 0.1 eV too high for each Sn atom, as our fit to measured intermetallics also finds, with a wide scatter. That changes its energy above the hull only where elemental Sn is a competing phase.", "r²SCAN can give a metal moments that are too large, or that the real one lacks, and can choose the wrong order."], "caution": "Some of these results are doubtful; see the notes after them.", "structure": {"cell": {"a": 6.081}, "sites": [["Ti", "4a", 0, 0, 0], ["Co", "4c", 0.25, 0.25, 0.25], ["Ni", "4d", 0.75, 0.75, 0.75], ["Sn", "4b", 0.5, 0.5, 0.5]], "relaxed_in": "r²SCAN", "before_relaxation": {"source": "a calculated one from the Materials Project", "space_group": "F-43m", "cell": {"a": 6.097}, "sites": [["Ti", "4a", 0, 0, 0], ["Co", "4c", 0.25, 0.25, 0.25], ["Ni", "4d", 0.75, 0.75, 0.75], ["Sn", "4b", 0.5, 0.5, 0.5]]}}, "values": {"formation_energy_eV_per_atom": -0.353, "energy_above_hull_meV_per_atom": 82, "cohesive_energy_eV_per_atom": 4.68, "band_gap_eV": 0.0, "states_at_fermi_level_per_eV_per_atom": 0.51, "unenhanced_sommerfeld_coefficient_mJ_per_K2_per_mol_of_atoms": 1.2, "density_g_per_cm3": 8.39, "volume_Å3_per_atom": 14.06, "magnetic_order": "antiferromagnetic", "kind_of_order_is_decided_in_this_method": true, "net_moment_μB_per_formula_unit": 0.0, "formation_energy_with_spin_orbit_eV_per_atom": -0.352, "band_gap_with_spin_orbit_eV": 0.0, "states_at_fermi_level_with_spin_orbit_per_eV_per_atom": 0.5, "dimensions_of_bonding": 3, "is_polar": false, "nearest_neighbours_Å": {"Co–Sn": 2.63, "Ti–Co": 2.63, "Ti–Ni": 2.63}, "neighbours": {"Ti": "4 Co at 2.63 Å, 4 Ni at 2.63 Å and 6 Sn at 3.04 Å", "Co": "4 Ti at 2.63 Å, 4 Sn at 2.63 Å and 6 Ni at 3.04 Å", "Ni": "4 Ti at 2.63 Å, 4 Sn at 2.63 Å and 6 Co at 3.04 Å", "Sn": "4 Co at 2.63 Å, 4 Ni at 2.63 Å and 6 Ti at 3.04 Å"}, "lowest_mixture_of_other_formulas": [{"formula": "TiNiSn", "space_group": "F-43m", "share_of_atoms": 0.75, "formation_energy_eV_per_atom": -0.581, "structure_is_from": "the Materials Project"}, {"formula": "Co", "share_of_atoms": 0.25}], "energy_above_that_mixture_meV_per_atom": 82}, "notes_on_the_results": {"notes": ["The formation energy is relative to ω-Ti (lower in r²SCAN than its usual form), ferromagnetic fcc Co (lower in r²SCAN than its usual form), ferromagnetic fcc Ni and grey Sn.", "In its magnetic order, a distortion shifts atoms by up to 0.02 Å, which is averaged out in the structure that is given."]}, "run_times": {"relaxation_and_ground_state": ["The learned potential PET-OMat, first guess at the structure, which DFT may not use (4 atoms): 7 s on 4 vCPUs (Intel Xeon).", "r²SCAN single point, 8 runs: from 6 s (4 atoms, 8×8×8 k-mesh, light settings) to 30 s (16 atoms, 128 k-points, spin-polarised, light settings) on 4 vCPUs (AMD EPYC), summing to 1.7 min.", "r²SCAN single point (8 atoms, 864 k-points, spin-polarised): 17 s on 16 vCPUs (AMD EPYC).", "r²SCAN relaxation (4 atoms, 9×9×9 k-mesh, spin-polarised, 5 steps): 11 s on 4 vCPUs (AMD EPYC).", "r²SCAN relaxation, 2 runs (spin-polarised): 10 s (8 atoms, 392 k-points, 5 steps) and 13 s (4 atoms, 16×16×16 k-mesh, 4 steps) on 16 vCPUs (AMD EPYC).", "r²SCAN single point with band energies (8 atoms, 864 k-points, bands at 213 k-points, spin-polarised): 25 s on 16 vCPUs (AMD EPYC).", "r²SCAN single point with density of states (8 atoms, 196 k-points, 1,568-point k-mesh for the density of states, spin-polarised): 15 s on 16 vCPUs (AMD EPYC).", "r²SCAN+SOC single point with density of states (8 atoms, 196 k-points, 1,568-point k-mesh for the density of states): 57 s on 16 vCPUs (AMD EPYC).", "Together these used 45 vCPU-minutes."]}}